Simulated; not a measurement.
{"formula": "MgZnAl3", "space_group": "P2_1/m", "property": "electric field gradients and quadrupole couplings", "method": {"name": "r²SCAN", "program": "dft", "known_error": "In our tests on 74 crystals, 83 quadrupole couplings of various elements lay typically 10% from the measured ones, and within 25% four times in five, though small ones can be far off."}, "notes": ["The gradients are for atoms at rest. Vzz is the tensor's principal value of largest size. A coupling is the size of eQVzz/h, for the isotope's tabulated quadrupole moment Q (Stone, IAEA, INDC(NDS)-0833, 2021). A site's number counts its element's sites in the structure's order."], "caution": "Some of these results are doubtful; see the notes after them.", "structure": {"cell": {"a": 5.035, "b": 5.386, "c": 6.91, "beta": 111.27}, "sites": [["Mg", "2e", 0.0704, 0.25, 0.3547], ["Zn", "2e", 0.6708, 0.25, 0.5423], ["Al", "2e", 0.0664, 0.25, 0.9024], ["Al", "4f", 0.4966, 0.5027, 0.1943]], "relaxed_in": "r²SCAN", "starting_structure": "a calculated one from the Alexandria database"}, "values": {"sites": {"Mg": {"Vzz_1e21_V_per_m2": 0.84, "asymmetry": 0.91, "isotope": "25Mg", "quadrupole_coupling_size_MHz": 4.05, "highest_NQR_line_MHz": 1.09}, "Zn": {"Vzz_1e21_V_per_m2": -1.82, "asymmetry": 0.81, "isotope": "67Zn", "quadrupole_coupling_size_MHz": 5.36, "highest_NQR_line_MHz": 1.46}, "Al1": {"Vzz_1e21_V_per_m2": -1.32, "asymmetry": 0.06, "Vzz_axis": "towards a neighbouring Zn", "isotope": "27Al", "quadrupole_coupling_size_MHz": 4.7, "highest_NQR_line_MHz": 1.41}, "Al2": {"Vzz_1e21_V_per_m2": 0.84, "asymmetry": 0.68, "Vzz_axis": "at 55° to its shortest bond (to Zn)", "isotope": "27Al", "quadrupole_coupling_size_MHz": 2.99, "highest_NQR_line_MHz": 0.834}}}, "ground_state": {"method": "r²SCAN", "program": "dft", "energy_above_hull_meV_per_atom": 106, "magnetic_order": "none"}, "notes_on_the_results": {"notes": ["By Löwdin's projections, Al1's p orbital along the axis of Vzz holds 0.92 electrons, and the two across it 0.76 each on average; Al2's p orbital along the axis of Vzz holds 0.86 electrons, and the two across it 0.84 each on average. These counts move charge from anions to cations, so they compare only between sites with like neighbours, and to about 0.03 electron. In our tests an imbalance of under 0.2 electron followed the gradient poorly.", "At Mg and Zn, a coarser mesh of k-points may change the gradient by up to a quarter, or by 0.04 × 10²¹ V/m² where it is small.", "Where the asymmetry is near 1, Vzz's sign and axis say little."]}, "run_times": {"this_property": ["r²SCAN single point with electric field gradients, 2 runs (10 atoms): 13 s (1,050 k-points) and 33 s (2,340 k-points) on 16 vCPUs (Intel Xeon).", "r²SCAN single point (10 atoms, 528 k-points): 12 s on 16 vCPUs (Intel Xeon).", "Together these used 15 vCPU-minutes."]}}